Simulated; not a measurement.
{"formula": "Na4Tl3InO8", "space_group": "R-3m", "property": "band gap", "method": {"name": "HSE06, without phonons or spin–orbit coupling, but for the values that name the coupling", "program": "dft", "known_error": "In our tests on 31 oxides and halides of Zn, Cd, Ga, In, Ge, Sn or Sb, HSE06's gap was nearly always narrower than the measured one, by 0.55 eV on average."}, "notes": ["Whether the gap is direct is left open, since the calculated cell is nearly 4 copies of a smaller one, whose bands it folds together.", "The change that spin–orbit coupling makes to the gap is from HSE06 made self-consistent with it."], "values": {"band_gap_eV": 2.1, "gap_type": null, "least_direct_gap_eV": null, "band_gap_with_spin_orbit_eV": 2.07}, "structure": {"cell": {"a": 6.671, "c": 16.4}, "sites": [["Na", "3a", 0, 0, 0], ["Na", "9e", 0.5, 0, 0], ["Tl", "9d", 0.5, 0, 0.5], ["In", "3b", 0, 0, 0.5], ["O", "6c", 0, 0, 0.2423], ["O", "18h", 0.1612, 0.8388, 0.5738]], "relaxed_in": "r²SCAN", "starting_structure": "a calculated one from the Alexandria database"}, "ground_state": {"method": "r²SCAN", "program": "dft", "energy_above_hull_meV_per_atom": 4, "band_gap_eV": 1.28, "band_gap_with_spin_orbit_eV": 1.24, "magnetic_order": "none"}, "run_times": {"this_property": ["HSE06 single point (16 atoms, 4×4×4 k-mesh): 24 s on 16 vCPUs (Intel Xeon).", "HSE06 single point with band energies (16 atoms, 16 k-points, bands at 1 k-point): 10 s on 16 vCPUs (AMD EPYC).", "HSE06+SOC single point with band energies (16 atoms, 16 k-points, bands at 1 k-point): 38 s on 16 vCPUs (AMD EPYC).", "Together these used 19 vCPU-minutes."]}}